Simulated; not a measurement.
{"formula": "Sb2I2F11", "space_group": "C2", "property": "electric field gradients and quadrupole couplings", "method": {"name": "r²SCAN+rVV10", "program": "dft", "known_error": "In our tests on 74 crystals, 83 quadrupole couplings of various elements lay typically 10% from the measured ones, and within 25% four times in five, though small ones can be far off."}, "notes": ["The gradients are for atoms at rest. Vzz is the tensor's principal value of largest size. A coupling is the size of eQVzz/h, for the isotope's tabulated quadrupole moment Q (Stone, IAEA, INDC(NDS)-0833, 2021). A site's number counts its element's sites in the structure's order.", "Spin–orbit coupling is left out, which can move the gradients at and beside Sb and I. In our tests it moved some heavy elements' by next to nothing, and Bi's in Bi₂Se₃ by over half."], "caution": "Some of these results are doubtful; see the notes after them.", "values": {"sites": {"Sb": {"Vzz_1e21_V_per_m2": 18.4, "asymmetry": 0.05, "isotope": "121Sb", "quadrupole_coupling_size_MHz": 242, "highest_NQR_line_MHz": 72.5}, "I": {"Vzz_1e21_V_per_m2": 111, "asymmetry": 0.95, "Vzz_axis": "towards a neighbouring I", "isotope": "127I", "quadrupole_coupling_size_MHz": 1853, "highest_NQR_line_MHz": 494}, "F1": {"Vzz_1e21_V_per_m2": 18.2, "asymmetry": 0.08}, "F2": {"Vzz_1e21_V_per_m2": 17.2, "asymmetry": 0.07}, "F3": {"Vzz_1e21_V_per_m2": 17.0, "asymmetry": 0.03}, "F4": {"Vzz_1e21_V_per_m2": 16.4, "asymmetry": 0.08}, "F5": {"Vzz_1e21_V_per_m2": 16.7, "asymmetry": 0.1}, "F6": {"Vzz_1e21_V_per_m2": 15.6, "asymmetry": 0.14}}}, "structure": {"cell": {"a": 13.114, "b": 8.446, "c": 4.913, "beta": 108.94}, "sites": [["Sb", "4c", 0.1514, 0, 0.9808], ["I", "4c", 0.0639, 0.492, 0.3411], ["F", "2a", 0, 0.0375, 0], ["F", "4c", 0.0945, 0.8181, 0.7692], ["F", "4c", 0.1082, 0.1258, 0.6507], ["F", "4c", 0.1833, 0.8779, 0.317], ["F", "4c", 0.19, 0.1818, 0.2078], ["F", "4c", 0.2059, 0.4803, 0.0308]], "relaxed_in": "r²SCAN+rVV10", "starting_structure": "a calculated one from the Materials Project"}, "ground_state": {"method": "r²SCAN+rVV10", "program": "dft", "energy_above_hull_meV_per_atom": 6, "magnetic_order": "none"}, "notes_on_the_results": {"notes": ["At I, a coarser mesh of k-points changes the gradient by 9%.", "By Löwdin's projections, I's p orbital along the axis of Vzz holds 1.05 electrons, and the two across it 1.73 each on average. These counts move charge from anions to cations, so they compare only between sites with like neighbours, and to about 0.03 electron. In our tests such counts followed large changes of a gradient, but not always those of about 10%.", "At Sb, F1, F2, F3, F4, F5 and F6, a coarser mesh of k-points may change the gradient by up to a quarter, or by 0.04 × 10²¹ V/m² where it is small.", "Where the asymmetry is near 1, Vzz's sign and axis say little.", "The remaining notes are on the crystal's structure and ground state.", "In our runs, under 1% of the halogen-rich crystals that began from a measured structure were metals without moments. So the real crystal may distort, split its valences or take moments, and have a gap, though HSE06 seldom opened one in such a metal's own structure."]}, "run_times": {"this_property": ["r²SCAN+rVV10 single point with electric field gradients, 2 runs (15 atoms): 30 s (360 k-points) and 43 s (768 k-points) on 16 vCPUs (AMD EPYC).", "r²SCAN+rVV10 single point (15 atoms, 360 k-points): 46 s on 16 vCPUs (AMD EPYC).", "Together these used 32 vCPU-minutes."]}}